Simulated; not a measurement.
{"formula": "ScZr6Fe2", "space_group": "C2/m", "property": "plasma frequency and Fermi velocity", "method": {"name": "r²SCAN", "program": "The DFT code and BoltzTraP2 26.3.1", "known_error": "In our tests on 28 metals, its plasma frequencies missed the measured ones by 13% in the median and were mostly too high, most of all in the magnets Fe and FeSn, at 1.7 and 2.6 times the measured."}, "notes": ["BoltzTraP2 interpolated the bands from 1301 irreducible k-points. The sums over the Fermi surface are at 300 K, without spin–orbit coupling. The plasma frequency is Drude's, unscreened. All electrons are taken to have one mean free path λ, which isn't calculated. Correlations that make electrons heavier are left out.", "These are the figures of the magnetic order that is given, and can change much with that order.", "The remaining notes are on the crystal's structure and ground state.", "r²SCAN puts the magnetic metals Cr, Fe and Co too low in energy beside many of their compounds, so one that has been made can seem unstable, most of all where that element is among its competing phases.", "r²SCAN can give a metal moments that are too large, or that the real one lacks, and can choose the wrong order."], "structure": {"cell": {"a": 11.005, "b": 3.326, "c": 10.608, "beta": 109.08}, "sites": [["Sc", "2a", 0, 0, 0], ["Zr", "4i", 0.0286, 0, 0.3134], ["Zr", "4i", 0.3037, 0, 0.1265], ["Zr", "4i", 0.3302, 0, 0.4268], ["Fe", "4i", 0.3272, 0, 0.7738]], "relaxed_in": "r²SCAN", "starting_structure": "a calculated one from the Alexandria database"}, "values": {"plasma_frequency_eV": 2.54, "rms_fermi_velocity_1e5_m_per_s": 2.47, "resistivity_times_mean_free_path_1e-16_ohm_m2": 20.4, "lowest_plasma_frequency_eV": 1.65, "highest_plasma_frequency_eV": 3.36, "resistivity_times_mean_free_path_along_best_axis_1e-16_ohm_m2": 12.4, "resistivity_times_mean_free_path_along_worst_axis_1e-16_ohm_m2": 43.0}, "ground_state": {"method": "r²SCAN", "program": "dft", "energy_above_hull_meV_per_atom": 101, "magnetic_order": "antiferromagnetic"}, "notes_on_the_results": {"notes": ["The plasma frequency is 3.36 eV along b, 2.32 at 13° from a and 1.65 at 13° from the normal to the ab plane, with a root mean square of 2.54. On their own k-mesh, these sums have 0.82 states per eV and atom at the Fermi level.", "The resistivity times λ is 12.4 × 10⁻¹⁶ Ω m² along b, 23.2 at 13° from a and 43.0 at 13° from the normal to the ab plane, with a harmonic mean of 20.4."]}, "run_times": {"this_property": ["r²SCAN single point with band energies, 11 runs (18 atoms, 300 k-points, spin-polarised): from 60 s (bands at 69 k-points) to 2.6 min (bands at 320 k-points) on 16 vCPUs (AMD EPYC), summing to 22 min.", "BoltzTraP2, band interpolation and Boltzmann transport, 4 runs (18 atoms): from 5 s (30 bands, 69 irreducible k-points) to 15 s (32 bands, 1,301 irreducible k-points) on 4 vCPUs (AMD EPYC), summing to 33 s.", "Together these used 6.0 vCPU-hours."]}}